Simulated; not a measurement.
{"formula": "Rb2KPu3O12", "space_group": "R-3m", "property": "relaxed structure and formation energy", "method": {"name": "r²SCAN+U (U = 1 eV on Pu)", "program": "dft", "known_error": "On 18 oxides and halides of Np and Pu in our tests, each left out of the fit of its elements' energies, it missed measured formation enthalpies by 0.04 eV per atom on average, but, partly against estimated enthalpies, it put some halides 0.05 to 0.27 too low."}, "notes": ["A learned potential took the relaxation's first steps, and DFT finished it. No distortion of lower symmetry was looked for, except any that an order of spins or orbitals brings, so the crystal may be unstable against one.", "The values with spin–orbit coupling rest on a further run, with no atom moved and the spins started along c. All the others leave it out.", "The hull is built from a list of measured and predicted phases of these elements, in the same method. Most of those were relaxed by a learned potential and then loosely by DFT, which in a few left the potential's cell as it was.", "The energies of the metals with a U, and of O₂, F₂ and Cl₂, each have a shift that is fitted to measured formation enthalpies.", "The density takes Pu's mass number as 244.", "A label such as O1 counts that element's sites, in the structure's order.", "The formation energy is relative to bcc Rb, bcc K, Pu's fitted energy and O₂'s fitted energy.", "Our list of phases has no other structure of this formula, so none was compared.", "The moments on plutonium are the spins alone, without the orbital moment, which opposes the spin and is usually as large or larger. The real moments on plutonium, and their order, may be quite different, or they may vanish.", "Plutonium has no stable isotope, so this crystal is radioactive.", "The formation energy isn't corrected for spin–orbit coupling.", "In our tests on NpO₂ and PuO₂, the gap in r²SCAN+U was 0.9 to 1.4 eV too narrow (against the measured gaps in McCleskey et al., J. Appl. Phys. 113, 013515, 2013).", "With spin–orbit coupling a gap in r²SCAN+U is usually too narrow, so it needn't be nearer the real one than the gap without.", "r²SCAN+U can choose the wrong magnetic order, or give one to a crystal that really has none."], "caution": "Some of these results are doubtful; see the notes after them.", "structure": {"cell": {"a": 7.922, "c": 17.383}, "sites": [["Rb", "6c", 0, 0, 0.3944], ["K", "3a", 0, 0, 0], ["Pu", "9d", 0.5, 0, 0.5], ["O", "18h", 0.1286, 0.8714, 0.1439], ["O", "18h", 0.1366, 0.8634, 0.7332]], "relaxed_in": "r²SCAN+U (U = 1 eV on Pu)", "before_relaxation": {"source": "a calculated one from the Alexandria database", "space_group": "R-3m", "cell": {"a": 8.004, "c": 18.007}, "sites": [["Rb", "6c", 0, 0, 0.3888], ["K", "3a", 0, 0, 0], ["Pu", "9d", 0.5, 0, 0.5], ["O", "18h", 0.1276, 0.8724, 0.1489], ["O", "18h", 0.142, 0.858, 0.7333]]}}, "values": {"formation_energy_eV_per_atom": -2.312, "energy_above_hull_meV_per_atom": 54, "band_gap_eV": 1.37, "gap_is_direct": false, "least_direct_gap_eV": 1.45, "density_g_per_cm3": 5.98, "volume_Å3_per_atom": 17.5, "magnetic_order": "ferrimagnetic", "kind_of_order_is_decided_in_this_method": false, "net_moment_μB_per_formula_unit": 1.0, "band_gap_with_spin_orbit_eV": 0.94, "dimensions_of_bonding": 3, "is_polar": false, "nearest_neighbours_Å": {"Pu–O": 1.79, "Rb–O": 2.9, "K–O": 2.94}, "neighbours": {"Rb": "9 O (3 at 2.90, 3 at 3.16 and 3 at 3.59 Å) [6 more O at 3.98 Å]", "K": "12 O (6 at 2.94 and 6 at 3.06 Å)", "Pu": "6 O (2 at 1.79 and 4 at 2.11 Å, the nearest two 180° apart) [PuO₆ octahedron, uneven bonds]", "O1": "2 Pu at 2.11 Å (139° apart), 1 K at 3.06 Å and 2 Rb at 3.16 and 3.59 Å", "O2": "1 Pu at 1.79 Å, 1 Rb at 2.90 Å and 1 K at 2.94 Å"}, "shortest_distances_of_other_pairs_Å": {"Rb–Rb": 3.67, "K–Pu": 3.69, "Pu–Pu": 3.96}, "lowest_mixture_of_other_formulas": [{"formula": "Rb2Pu2O7", "space_group": "P-1", "share_of_atoms": 0.611, "formation_energy_eV_per_atom": -2.572, "structure_is_by_analogy": true}, {"formula": "K2Pu2O7", "space_group": "P-1", "share_of_atoms": 0.306, "formation_energy_eV_per_atom": -2.598, "structure_is_by_analogy": true}, {"formula": "O2", "share_of_atoms": 0.083}], "energy_above_that_mixture_meV_per_atom": 54}, "notes_on_the_results": {"notes": ["Through its 6 O, Pu shares corners with 4 Pu (Pu–O–Pu 139°). That count leaves out Rb and K.", "The magnetic order is undecided, since the lowest states are too close to rank with confidence.", "Occupations of the f shells' natural orbitals, out of 1 for each spin, with U = 1 eV on Pu: Pu, majority 0.99, 0.65, 0.41, 0.39, 0.27, 0.26, 0.17 and minority 0.60, 0.29 × 2, 0.22, 0.21, 0.16, 0.00. These 5f orbitals are found without spin–orbit coupling, which would mix them, so the real states are combinations of them.", "The electrons with a U may settle in several states, and this is the lowest that a search found in this cell.", "The band gap runs from the top of the valence bands at the zone-boundary point k = (0, 0, 1.5) in the minority spin to the bottom of the conduction bands at Γ in the other. The least direct gap within one spin lies at the zone-boundary point k = (0, 0, 1.5). Here k is in the reciprocal axes of the conventional cell."]}, "run_times": {"relaxation_and_ground_state": ["The learned potential PET-OMat, first guess at the structure, which DFT may not use (18 atoms): 12 s on 4 vCPUs (AMD EPYC).", "r²SCAN+U single point, 9 runs: from 22 s (18 atoms, 3×3×3 k-mesh, light settings) to 79 s (18 atoms, 3×3×3 k-mesh, spin-polarised, light settings) on 4 vCPUs (Intel Xeon), summing to 6.6 min.", "r²SCAN+U single point, 7 runs (spin-polarised): from 26 s (36 atoms, 16 k-points, light settings) to 3.1 min (36 atoms, 98 k-points) on 16 vCPUs (Intel Xeon), summing to 8.5 min.", "r²SCAN+U search for the lowest filling of the orbitals, 2 runs (18 atoms, 2×2×2 k-mesh, spin-polarised, light settings): 45 to 60 s each on 4 vCPUs (Intel Xeon).", "r²SCAN+U relaxation (18 atoms, 3×3×3 k-mesh, spin-polarised, 10 steps): 96 s on 16 vCPUs (Intel Xeon).", "r²SCAN+U single point with band energies, 3 runs (18 atoms, spin-polarised): from 27 s (3×3×3 k-mesh, bands at 15 k-points) to 2.1 min (196 k-points, bands at 113 k-points) on 16 vCPUs (Intel Xeon), summing to 4.2 min.", "r²SCAN+U+SOC single point with band energies, 2 runs (18 atoms, 3×3×3 k-mesh): 3.1 min (bands at 15 k-points) and 11 min (with a search for the band edges over many further k-points) on 16 vCPUs (Intel Xeon).", "Together these used 8.1 vCPU-hours."]}}